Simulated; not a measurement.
{"formula": "BaGa4Se7", "space_group": "Pc", "property": "relaxed structure and ground state", "method": {"name": "PBEsol", "program": "VASP 6.6.1", "in_general": "The crystal is relaxed with density functional theory in VASP, a plane-wave PAW code, using PBEsol, a GGA functional, with spin. DFT starts from a learned potential's guess (PET-MAD or PET-OMat) where that lies near the starting structure, and from the starting structure too where the guess goes far. A few collinear magnetic orders are tried wherever a moment survives, and the relaxation keeps the starting symmetry unless such an order lowers it. All this is at 0 K, for perfectly ordered crystals, without zero-point energy, spin–orbit coupling, a Hubbard U or long-range dispersion forces. VASP gives the energies, forces and stresses, and our own optimiser moves the atoms and the cell, with the stress corrected for the finite cutoff."}, "structure": {"cell": {"a": 7.612, "b": 6.513, "c": 14.66, "beta": 121.07}, "sites": [["Ba", "2a", 0, 0.1522, 0], ["Ga", "2a", 0.0748, 0.3441, 0.3225], ["Ga", "2a", 0.3294, 0.1343, 0.8234], ["Ga", "2a", 0.5583, 0.3346, 0.3061], ["Ga", "2a", 0.5703, 0.4878, 0.0477], ["Se", "2a", 0.2404, 0.3981, 0.5092], ["Se", "2a", 0.2351, 0.4799, 0.7376], ["Se", "2a", 0.4611, 0.0105, 0.2196], ["Se", "2a", 0.5724, 0.1301, 0.0107], ["Se", "2a", 0.7504, 0.4647, 0.7443], ["Se", "2a", 0.7889, 0.3498, 0.4942], ["Se", "2a", 0.9949, 0.0059, 0.7722]], "relaxed_in": "PBEsol", "starting_structure": "a measured one from the Crystallography Open Database", "before_relaxation": {"space_group": "Pc", "cell": {"a": 7.625, "b": 6.511, "c": 14.702, "beta": 121.24}, "sites": [["Ba", "2a", 0, 0.1465, 0], ["Ga", "2a", 0.0712, 0.3417, 0.3184], ["Ga", "2a", 0.3265, 0.1368, 0.8212], ["Ga", "2a", 0.5567, 0.3341, 0.3055], ["Ga", "2a", 0.5639, 0.4928, 0.0464], ["Se", "2a", 0.2354, 0.3901, 0.5042], ["Se", "2a", 0.2345, 0.4822, 0.7367], ["Se", "2a", 0.4666, 0.008, 0.2231], ["Se", "2a", 0.558, 0.1367, 0.0075], ["Se", "2a", 0.747, 0.4693, 0.7423], ["Se", "2a", 0.7815, 0.3494, 0.4932], ["Se", "2a", 0.9936, 0.0052, 0.7657]]}}, "values": {"volume_Å3_per_atom": 25.94, "density_g_per_cm3": 5.17, "formation_energy_eV_per_atom": -0.854, "band_gap_eV": 1.56, "least_direct_gap_eV": 1.56, "magnetic_order": "none"}, "measured": ["Measured at 93 K: a = 7.625 Å, b = 6.511 Å, c = 14.702 Å and β = 121.24° (Yao et al., Inorganic Chemistry, 2010; COD 4316718). The relaxed volume is 0.2% smaller. In the measured cell, the relaxed fractional coordinates put every atom within 0.09 Å of its measured place."], "notes_on_the_results": {"notes": ["Relaxed BaGa₄Se₇: space group Pc, 24 atoms in the primitive cell, 25.94 Å³ per atom, 5.17 g/cm³", "Neighbours: Ba has 12 Se at 3.34 to 4.28 Å [BaSe₁₂ anticuboctahedron; 1 more Se at 5.08 Å]. Ga1, Ga2, Ga3 and Ga4 have 4 Se at 2.37 to 2.50 Å [GaSe₄ tetrahedron, angles 97 to 127°]. Se1, Se3 and Se7 have 2 Ga at 2.37 to 2.40 Å (97 to 101° apart) and 2 Ba (1 at 3.42 to 3.45 and 1 at 3.99 to 4.18 Å). Se2 and Se5 have 3 Ga at 2.43 to 2.50 Å and 1 Ba at 3.80 to 3.83 Å. Se4 has 2 Ga at 2.39 Å (99° apart) and 1 Ba at 3.34 Å. Se6 has 2 Ga at 2.39 and 2.42 Å (100° apart) and 2 Ba at 3.60 and 3.62 Å. The shortest Ga–Ga distance is 3.59 Å.", "Formation energy: −0.854 eV per atom, from bcc Ba (space group Im-3m), α-Ga (space group Cmce) and trigonal Se (space group P3_121).", "Magnetism: no moments survive from a start with parallel spins.", "Band gap (PBEsol): 1.56 eV, direct, at Γ."]}, "run_times": {"this_calculation": ["The learned potential PET-MAD, first guess at the structure, which DFT may not use (24 atoms): 13 s on 4 vCPUs (AMD EPYC).", "VASP, PBEsol single point, 2 runs (24 atoms): 75 s (36 k-points) and 86 s (8 k-points, spin-polarised, light settings) on 32 vCPUs (Intel Xeon).", "The learned potential PET-OMat, finite-difference Hessian to precondition DFT's relaxation (24 atoms): 15 s on 4 vCPUs (AMD EPYC).", "VASP, PBEsol relaxation (24 atoms, 8 k-points, 4 steps): 3.1 min on 32 vCPUs (AMD EPYC).", "VASP, PBEsol single point with band energies (24 atoms, 18 k-points, bands at 84 k-points): 4.2 min on 32 vCPUs (Intel Xeon).", "Together these used 5.4 vCPU-hours."]}}